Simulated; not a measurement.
{"formula": "LuNiAl4", "space_group": "Cmcm", "property": "electric field gradients and quadrupole couplings", "method": {"name": "r²SCAN", "program": "our DFT code", "known_error": "In our tests on 74 crystals, 83 quadrupole couplings of various elements lay typically 10% from the measured ones, and within 25% four times in five, though small ones can be far off."}, "notes": ["The gradients are for atoms at rest. Vzz is the tensor's principal value of largest size. A coupling is the size of eQVzz/h, for the isotope's tabulated quadrupole moment Q (Stone, IAEA, INDC(NDS)-0833, 2021). A site's number counts its element's sites in the structure's order.", "Spin–orbit coupling is left out, which can move the gradients at and beside Lu. In our tests it moved some heavy elements' by next to nothing, and Bi's in Bi₂Se₃ by over half.", "The gradient at Ni is less sure than the known error says. In our repeats of gradients over 0.3 × 10²¹ V/m² that passed our other checks, our DFT code's and VASP's sizes differed by over a quarter at 17 of 48 sites of Ni and 12 of 44 of Ir, against 4% of all others."], "caution": "Some of these results are doubtful; see the notes after them.", "structure": {"cell": {"a": 3.997, "b": 15.084, "c": 6.572}, "sites": [["Lu", "4c", 0, 0.3797, 0.25], ["Ni", "4c", 0, 0.7274, 0.25], ["Al", "4a", 0, 0, 0], ["Al", "4c", 0, 0.575, 0.25], ["Al", "8f", 0, 0.1879, 0.0529]], "relaxed_in": "r²SCAN", "starting_structure": "a calculated one from the Materials Project"}, "values": {"sites": {"Lu": {"Vzz_1e21_V_per_m2": 12.8, "asymmetry": 0.2, "isotope": "175Lu", "quadrupole_coupling_size_MHz": 1078, "highest_NQR_line_MHz": 230}, "Ni": {"Vzz_1e21_V_per_m2": -2.05, "asymmetry": 0.89, "isotope": "61Ni", "quadrupole_coupling_size_MHz": 8.04, "highest_NQR_line_MHz": 4.52}, "Al1": {"Vzz_1e21_V_per_m2": 1.59, "asymmetry": 0.97, "isotope": "27Al", "quadrupole_coupling_size_MHz": 5.64, "highest_NQR_line_MHz": 1.5}, "Al2": {"Vzz_1e21_V_per_m2": -3.6, "asymmetry": 0.05, "Vzz_axis": "along b (towards a neighbouring Ni)", "isotope": "27Al", "quadrupole_coupling_size_MHz": 12.8, "highest_NQR_line_MHz": 3.83}, "Al3": {"Vzz_1e21_V_per_m2": 2.02, "asymmetry": 0.76, "Vzz_axis": "along b", "isotope": "27Al", "quadrupole_coupling_size_MHz": 7.16, "highest_NQR_line_MHz": 1.97}}}, "ground_state": {"method": "r²SCAN", "program": "our DFT code", "energy_above_hull_meV_per_atom": 8, "magnetic_order": "none"}, "notes_on_the_results": {"notes": ["By Löwdin's projections, Al1's p orbital along the axis of Vzz holds 0.65 electrons, and the two across it 0.76 each on average; Al2's p orbital along the axis of Vzz holds 0.86 electrons, and the two across it 0.66 each on average; Al3's p orbital along the axis of Vzz holds 0.71 electrons, and the two across it 0.81 each on average. These counts move charge from anions to cations, so they compare only between sites with like neighbours, and to about 0.03 electron. In our tests an imbalance of under 0.2 electron followed the gradient poorly.", "At Lu and Ni, a coarser mesh of k-points may change the gradient by up to a quarter, or by 0.04 × 10²¹ V/m² where it is small.", "Where the asymmetry is near 1, Vzz's sign and axis say little."]}, "run_times": {"this_property": ["Our DFT code, r²SCAN single point with electric field gradients, 2 runs (12 atoms): 9 s (480 k-points) and 17 s (1,080 k-points) on 16 vCPUs (AMD EPYC).", "Our DFT code, r²SCAN single point (12 atoms, 480 k-points): 10 s on 16 vCPUs (AMD EPYC).", "Together these used 9.6 vCPU-minutes."]}}